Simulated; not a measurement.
{"property": "binding energies and charge levels of a defect pair", "host": "α-quartz SiO₂", "formula": "SiO2", "space_group": "P3_221", "defect": "Zr on a site of Si next to an interstitial F", "symbol": "Zr_Si–F_i", "method": "The defects' values and the gaps are calculated by DFT, and not measured. The main ones are the hybrid HSE06's, with PBE0's and r²SCAN's beside them where those were obtained. The program is the DFT code, a plane-wave PAW code, at 420 eV, with one mean-value k-point in each supercell. In every functional the cell is held at r²SCAN's lattice, and the host's sites and the distances between them are r²SCAN's. At each charge r²SCAN relaxed many starts in the small cell (sites, bonds made or broken, spins and random moves), and the best of those in the main cell. HSE06 then relaxed the best few at the charges that might be stable, with further starts where a carrier might settle on one atom. PBE0, whose gap is wider, relaxed HSE06's lowest states again. Charged cells have Kumagai and Oba's correction (Phys. Rev. B 89, 195205), by our own code, with the static permittivity. Band edges are the perfect crystal's in the same functional, a hybrid's from a coarse mesh plus r²SCAN's change to a fine one, and they aren't shifted to the measured gap. As a check of the size, r²SCAN's lowest structures were relaxed again in the large cell. There is no spin–orbit coupling, dispersion term or vibrational energy. Each run's spin is collinear and fixed. Open shells with no net spin were tried only on dangling bonds in a covalent crystal, or where some moments had turned over by themselves. Holes on separate anions were mostly tried only with parallel spins, so their net spin is undecided.", "known_error": "Against 60 measured levels of pairs, most of them in Si and none a deep one in an oxide, this method's HSE06 missed by 0.09 eV on average and by at most 0.42, so close levels or spins may be in the wrong order, and 14 of the 60 came out metastable or at or beyond a band's edge. Against 18 measured binding energies HSE06 missed by 0.21 eV on average and by at most 0.74, nearly always binding too strongly. Other functionals' values weren't checked against measurements. Levels in wide-gap oxides and nitrides are probably less sure, since they move with the share of exact exchange. The large cell moved about 95% of r²SCAN's levels and bindings by 0.09 eV or less, though it tends to move a layered host's further. Searching 61 defects again, with three times the random moves, found a lower state in HSE06 for 5 of them, by 0.2 to 0.5 eV, and at 7 of 183 stable charges.", "definitions": "The two parts are nearest neighbours of their kinds of site, and an interstitial lies beside its partner or on an atom beside it. A binding energy is the separate parts' energy less the pair's, so it's positive where they attract. At a fixed charge the parts share it in the cheapest way that their counted states allow, which may leave a hole (h⁺) or an electron (e⁻) to the crystal. At a given Fermi level each has its own stable charge, and electrons come and go at that level. A neutral defect is the lowest of its neutral state and its charged ones with their carriers given to the crystal, at the band's edge or self-trapped. Each charge has the lowest sites, shape and spin that were found for it, so a level may join states on unlike sites. Levels are thermodynamic. Stable charges, structures and unlabelled values are HSE06's. A level at or just beyond an edge is of a localised state, and may lie inside the real gap, above all where HSE06's is too narrow. Another functional's values are for the same charges, from its own valence band, and may lie outside its own gap. They're left out where no such state was obtained in it, or its lowest isn't counted. A state isn't counted if a carrier has over 30% of its weight spread on the far half of the atoms, so shallow, hydrogen-like levels are missing, and such a donor or acceptor shows as charged across the gap. Nor is one in which the host breaks down at an extreme charge, by joining its anions with more holes than the parts bring or by further atoms leaving their sites, though most that have a milder charge's shape do count, as do most pairs with v_O at +2. Such states weren't searched in full. A state's energy is its cell's less the perfect cell's, with its electrons exchanged at the valence band's top and no reservoir for its atoms. Its nearest atoms are in Å from its middle. An atom's moment is the spin in its share of the cell, which can be a neighbour's dangling bond's. A small v is a vacancy.", "notes_with_values_in_HSE06_unless_they_name_another_method": ["Some of these results are doubtful; see the notes after them."], "band_gap_eV": {"HSE06": 7.78, "PBE0": 8.55, "r2SCAN": 6.6}, "binding_energies": {"at_fixed_charge": [{"reaction": "Zr_Si(0) + F_i(+1) → Zr_Si–F_i(+1)", "binding_eV": {"HSE06": 0.82, "PBE0": 0.83, "r2SCAN": 0.81, "r2SCAN_in_the_large_cell": 0.81}}, {"reaction": "Zr_Si(0) + F_i(0) → Zr_Si–F_i(0)", "binding_eV": {"HSE06": 0.81, "PBE0": 0.82, "r2SCAN": 0.87, "r2SCAN_in_the_large_cell": 1.01}}, {"reaction": "Zr_Si(0) + F_i(-1) → Zr_Si–F_i(-1)", "binding_eV": {"HSE06": 0.92, "PBE0": 0.93, "r2SCAN": 0.97, "r2SCAN_in_the_large_cell": 1.0}}], "by_fermi_level_in_HSE06": [{"fermi_level": "the valence band's top", "reaction": "Zr_Si(0) + F_i(+1) → Zr_Si–F_i(+1)", "binding_eV": {"HSE06": 0.82}}, {"fermi_level": "mid-gap", "reaction": "Zr_Si(0) + F_i(-1) → Zr_Si–F_i(-1)", "binding_eV": {"HSE06": 0.92}}, {"fermi_level": "the conduction band's bottom", "reaction": "Zr_Si(-1) + F_i(-1) → Zr_Si–F_i(-1) + e⁻", "binding_eV": {"HSE06": 0.65}}], "between_neutral_defects_in_HSE06": {"binding_eV": {"HSE06": 0.81}, "with_their_carriers_in_the_crystal": []}}, "stable_charges_in_HSE06": [1, 0, -1], "charge_transition_levels": [{"transition": "(+1/0)", "above_valence_band_eV": {"HSE06": 0.89, "PBE0": 1.28, "r2SCAN": -0.17, "r2SCAN_in_the_large_cell": -0.29}, "below_conduction_band_in_HSE06_eV": 6.89}, {"transition": "(0/-1)", "above_valence_band_eV": {"HSE06": 1.94, "PBE0": 2.33, "r2SCAN": 1.2, "r2SCAN_in_the_large_cell": 1.31}, "below_conduction_band_in_HSE06_eV": 5.85}], "parts_alone": {"Zr_Si": {"stable_charges_in_HSE06": [0, -1], "charge_transition_levels": [{"transition": "(0/-1)", "above_valence_band_eV": {"HSE06": 7.5, "PBE0": 7.9, "r2SCAN": 6.55, "r2SCAN_in_the_large_cell": 6.57}, "below_conduction_band_in_HSE06_eV": 0.28}]}, "F_i": {"stable_charges_in_HSE06": [1, 0, -1], "charge_transition_levels": [{"transition": "(+1/0)", "above_valence_band_eV": {"HSE06": 0.88, "PBE0": 1.27, "r2SCAN": -0.11, "r2SCAN_in_the_large_cell": -0.09}, "below_conduction_band_in_HSE06_eV": 6.9}, {"transition": "(0/-1)", "above_valence_band_eV": {"HSE06": 2.05, "PBE0": 2.44, "r2SCAN": 1.3, "r2SCAN_in_the_large_cell": 1.3}, "below_conduction_band_in_HSE06_eV": 5.74}]}}, "states": [{"method": "HSE06", "charge": 2, "stable_for_fermi_levels_eV": null, "net_spin_μB": 1, "structure": "One Zr lies between the sites, with 6 O at 1.89 to 2.62 Å. One F lies between the sites, with 1 O at 1.33 Å. A 4-fold site of Si is empty, 1.61 Å from the Zr and 1.92 Å from the F. Those two atoms are 3.51 Å apart. Its largest moments, in μB, are 0.60 on O, 0.17 on F and 0.14 on O.", "energy_eV": {"HSE06": -4355.629}, "of_which_Kumagai_Oba_correction_eV": 1.692}, {"method": "HSE06", "charge": 1, "stable_for_fermi_levels_eV": [0.0, 0.89], "net_spin_μB": 0, "structure": "One Zr lies between the sites, with 6 O at 1.88 to 2.87 Å. One F lies between the sites, with 1 O at 1.41 Å. A 4-fold site of Si is empty, 1.52 Å from the Zr and 1.95 Å from the F. Those two atoms are 3.44 Å apart.", "energy_eV": {"HSE06": -4356.081}, "of_which_Kumagai_Oba_correction_eV": 0.529, "nearest_atoms": ["Zr 0.54 -1.33 -0.80", "F -0.72 1.45 0.78", "O 0.34 0.91 1.55", "O -0.78 -0.10 -1.46", "O -0.28 -1.86 0.81", "O 2.01 -0.12 -0.50"], "next_state_found": {"method": "HSE06", "higher_by_eV": {"HSE06": 0.06}, "net_spin_μB": 0, "structure": "One Zr lies between the sites, with 6 O at 1.88 to 2.87 Å. One F lies between the sites, with 1 O at 1.41 Å. A 4-fold site of Si is empty, 1.41 Å from the Zr and 2.10 Å from the F. Those two atoms are 3.43 Å apart."}}, {"method": "HSE06", "charge": 0, "stable_for_fermi_levels_eV": [0.89, 1.94], "net_spin_μB": 1, "structure": "One Zr lies on a 4-fold site of Si, with 4 O at 1.92 to 2.16 Å and 1 F at 2.07 Å. One F lies between the sites, with 4 O at 2.04 to 2.62 Å, 1 Zr at 2.07 Å and 1 Si at 2.35 Å. Those two atoms are 2.07 Å apart. Its largest moments, in μB, are 0.74 on O and 0.22 on F.", "energy_eV": {"HSE06": -4355.189}, "of_which_Kumagai_Oba_correction_eV": 0, "nearest_atoms": ["Zr -0.98 -0.30 -0.12", "F 0.98 0.30 0.12", "O -1.79 -1.89 0.59", "O -2.17 0.28 -1.51", "O -1.26 1.02 1.26", "O 0.62 -1.13 -1.30"], "next_state_found": {"method": "HSE06", "higher_by_eV": {"HSE06": 0.05}, "net_spin_μB": 1, "structure": "One Zr lies on a 4-fold site of Si, with 4 O at 1.92 to 2.12 Å and 1 F at 2.05 Å. One F lies between the sites, with 3 O at 2.03 to 2.59 Å and 1 Zr at 2.05 Å. Those two atoms are 2.05 Å apart. Its largest moments, in μB, are 0.71 on O and 0.26 on F."}}, {"method": "HSE06", "charge": -1, "stable_for_fermi_levels_eV": [1.94, 7.78], "net_spin_μB": 0, "structure": "One Zr lies 0.31 Å from a 4-fold site of Si, with 4 O at 1.96 to 2.01 Å and 1 F at 2.00 Å. One F lies between the sites, with 1 Zr at 2.00 Å, 9 O at 2.49 to 3.09 Å and 2 Si at 2.63 to 2.71 Å. Those two atoms are 2.00 Å apart.", "energy_eV": {"HSE06": -4353.253}, "of_which_Kumagai_Oba_correction_eV": 0.18, "nearest_atoms": ["Zr 0.29 0.05 -0.95", "F -0.29 -0.05 0.95", "O -0.77 -1.36 -1.80", "O 1.94 -0.66 -0.14", "O -0.61 1.81 -0.74", "O 1.35 0.66 -2.54"], "next_state_found": {"method": "HSE06", "higher_by_eV": {"HSE06": 0.07}, "net_spin_μB": 0, "structure": "One Zr lies 0.35 Å from a 4-fold site of Si, with 4 O at 1.96 to 2.00 Å and 1 F at 1.99 Å. One F lies between the sites, with 1 Zr at 1.99 Å, 8 O at 2.49 to 2.94 Å and 3 Si at 2.63 to 3.14 Å. Those two atoms are 1.99 Å apart."}}, {"method": "HSE06", "charge": -2, "stable_for_fermi_levels_eV": null, "net_spin_μB": 1, "structure": "One Zr lies 0.39 Å from a 4-fold site of Si, with 4 O at 2.03 to 2.07 Å and 1 F at 2.06 Å. One F lies between the sites, with 1 Zr at 2.06 Å, 8 O at 2.50 to 2.80 Å and 3 Si at 2.51 to 2.95 Å. Those two atoms are 2.06 Å apart. Its largest moments, in μB, are 0.45 on Zr.", "energy_eV": {"HSE06": -4344.501}, "of_which_Kumagai_Oba_correction_eV": 1.048}], "search": {"charges_tried": [-3, -2, -1, 0, 1, 2, 3], "r2SCAN_relaxations_in_the_small_cell": 491, "r2SCAN_relaxations_in_the_main_cell": 66, "HSE06_relaxations": 36}, "host_crystal": {"lattice": "relaxed in r²SCAN", "primitive_cell_Å": ["4.9208 0.0000 0.0000", "-2.4604 4.2615 0.0000", "0.0000 0.0000 5.4165"], "atoms_Å": ["Si 2.3079 0.0000 3.6110", "Si -1.1539 1.9987 1.8055", "Si 1.3064 2.2628 0.0000", "O -1.0889 3.1153 2.9720", "O 0.3069 1.7608 1.1665", "O 0.7820 3.6469 4.7775", "O 3.2424 0.6146 2.4444", "O 1.3715 1.1462 4.2499", "O 2.7673 2.5007 0.6389"], "static_permittivity_in_r2SCAN_xx_yy_zz": [4.4, 4.4, 4.6], "supercells": {"small": {"atoms": 72, "nearest_image_Å": 10.1}, "main": {"atoms": 144, "nearest_image_Å": 13, "matrix": [[-2, 1, 0], [-2, -3, 0], [2, 1, 2]], "k_point": [0.23, -0.23, -0.25]}, "large": {"atoms": 288, "nearest_image_Å": 16.9}}}, "notes_on_the_results": {"notes_with_values_in_HSE06_unless_they_name_another_method": ["Zr_Si–F_i(+1) is metastable: in r²SCAN the same atoms are 0.99 eV lower as another defect, which isn't counted and wasn't itself searched. There: One O lies between the sites, with 1 O at 1.49 Å and 1 Zr at 2.02 Å. One Zr lies 0.42 Å from a 4-fold site of Si, with 4 O at 1.89 to 2.08 Å and 1 F at 2.21 Å. One F lies on a 2-fold site of O, with 1 Si at 1.66 Å and 1 Zr at 2.21 Å.", "In r²SCAN, at some Fermi levels, the atoms of Zr_Si–F_i are lower as another defect of charge +1, which isn't counted. There: One O lies between the sites, with 1 O at 1.49 Å and 1 Zr at 2.02 Å. One Zr lies 0.42 Å from a 4-fold site of Si, with 4 O at 1.89 to 2.08 Å and 1 F at 2.21 Å. One F lies on a 2-fold site of O, with 1 Si at 1.66 Å and 1 Zr at 2.21 Å.", "Zr_Si–F_i(+1) has a state in which atoms of the host have joined or left their sites to take the further holes, which isn't counted. It would lie under the less positive charges for a Fermi level below 1.18 eV. The state that is given lies 0.29 eV above it.", "Zr_Si(-2) has a state in which atoms of the host have left their sites to take the further electrons, which isn't counted. It would lie under the more positive charges for a Fermi level above 7.19 eV.", "F_i(+1) is metastable: in r²SCAN the same atoms are 0.52 eV lower as another defect, which isn't counted and wasn't itself searched. There: One O lies between the sites, with 1 O at 1.52 Å and 1 Si at 1.65 Å. One F lies 0.48 Å from a 2-fold site of O, with 2 Si at 1.69 to 1.83 Å. Those two atoms are 2.38 Å apart.", "F_i(+1) is metastable: in HSE06 the same atoms are 0.21 eV lower as another defect, which isn't counted and wasn't itself searched. There: One O lies between the sites, with 1 O at 1.45 Å and 1 Si at 1.62 Å. One F lies 0.62 Å from a 2-fold site of O, with 2 Si at 1.72 Å. Those two atoms are 2.37 Å apart. Of the host's other atoms, these have drawn apart: Si–O from 1.61 to 2.31 Å.", "In r²SCAN, at some Fermi levels, the atoms of F_i are lower as another defect of charge +1, which isn't counted. There: One O lies between the sites, with 1 O at 1.52 Å and 1 Si at 1.65 Å. One F lies 0.48 Å from a 2-fold site of O, with 2 Si at 1.69 to 1.83 Å. Those two atoms are 2.38 Å apart."]}, "run_times": ["search of many r²SCAN relaxations, four at a time, in the small cell, 10 runs (72 to 73 atoms): 691 to 1,770 s each on 16 vCPUs (AMD EPYC, Intel Xeon).", "r²SCAN relaxation, in the main cell, 67 runs: 29 to 269 s each on 8 vCPUs (AMD EPYC, Intel Xeon).", "HSE06 band edges, in the primitive cell (9 atoms): 14 s on 32 vCPUs (AMD EPYC).", "r²SCAN band edges, in the primitive cell, 2 runs (9 atoms): 5 to 16 s each on 32 vCPUs (AMD EPYC).", "HSE06 relaxation, in the main cell, 37 runs: 5 to 23 s each on one H100.", "r²SCAN relaxation, in the large cell: 27 s on 32 vCPUs (AMD EPYC).", "r²SCAN relaxation, in the large cell, 3 runs: 6 to 9 s each on one H100.", "PBE0 relaxation, in the main cell, 4 runs: 5 to 7 s each on one H100.", "PBE0 band edges, in the primitive cell (9 atoms): 12 s on 32 vCPUs (AMD EPYC)."]}